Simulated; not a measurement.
{"formula": "C8H16Cl5NbO2", "space_group": "P-1", "property": "effective masses", "method": {"name": "r²SCAN+rVV10 without spin–orbit coupling or phonons, as the bare bands' conductivity masses, averaged over each edge's carriers at 300 K", "program": "The DFT code and BoltzTraP2 26.3.1"}, "notes": ["A carrier's mass is the harmonic mean over directions.", "The distance to the next band is the least at one k-point, among the states within 0.1 eV of the edge.", "A density-of-states mass gives the effective density of states at 300 K, and can lie under the conductivity mass where a band isn't parabolic.", "Values are capped at 50 mₑ. A heavier mass is only rough, and the interpolation's noise can make it far too light.", "Coordinates of k are in the reciprocal axes of the conventional cell.", "The remaining notes are on the crystal's structure and ground state.", "In a crystal of molecules, the gap in r²SCAN+rVV10 was typically 35 to 45% narrower than by G₀W₀ in our tests."], "values": {"electron_mass_mₑ": "over 50", "electron_masses_by_direction_mₑ": {"at 12° from [1−1−1]": 43, "at 29° from the normal to the ac plane": "over 50", "at 29° from a": "over 50"}, "electron_density_of_states_mass_mₑ": 16, "effective_density_of_conduction_states_at_300_K_per_cm3": 1.6e+21, "conduction_bottom_at": "zone-boundary point k = (0.5, 0, −0.5)", "distance_to_the_next_conduction_band_eV": 0.0, "hole_mass_mₑ": 7.0, "hole_masses_by_direction_mₑ": {"at 25° from the normal to the ac plane": 3.5, "at 8° from [011]": 8.9, "at 13° from a": 30}, "hole_density_of_states_mass_mₑ": 6.8, "effective_density_of_valence_states_at_300_K_per_cm3": 4.4e+20, "valence_top_at": "zone-boundary point k = (0.5, 0.5, 0)", "distance_to_the_next_valence_band_eV": 0.01}, "structure": {"cell": {"a": 6.539, "b": 8.752, "c": 13.491, "alpha": 86.42, "beta": 89.29, "gamma": 76.56}, "sites": [["Nb", "2i", 0.1531, 0.2199, 0.2275], ["H", "2i", 0.0055, 0.2901, 0.8393], ["H", "2i", 0.0562, 0.0925, 0.8011], ["H", "2i", 0.1002, 0.887, 0.9684], ["H", "2i", 0.1918, 0.6779, 0.9781], ["H", "2i", 0.2158, 0.1415, 0.8959], ["H", "2i", 0.2259, 0.6046, 0.4553], ["H", "2i", 0.2204, 0.7879, 0.5079], ["H", "2i", 0.2177, 0.2461, 0.5669], ["H", "2i", 0.2128, 0.4481, 0.872], ["H", "2i", 0.349, 0.7978, 0.9159], ["H", "2i", 0.3779, 0.5856, 0.3012], ["H", "2i", 0.4041, 0.6225, 0.5514], ["H", "2i", 0.4072, 0.1654, 0.477], ["H", "2i", 0.4063, 0.0751, 0.5994], ["H", "2i", 0.4332, 0.3063, 0.9154], ["H", "2i", 0.4698, 0.4801, 0.8487], ["C", "2i", 0.1258, 0.1831, 0.828], ["C", "2i", 0.1892, 0.7849, 0.9312], ["C", "2i", 0.3221, 0.6786, 0.4835], ["C", "2i", 0.3823, 0.1871, 0.5552], ["C", "2i", 0.3756, 0.3927, 0.8539], ["C", "2i", 0.3832, 0.3125, 0.7607], ["C", "2i", 0.4755, 0.7174, 0.4103], ["C", "2i", 0.4819, 0.6611, 0.3174], ["O", "2i", 0.0895, 0.7758, 0.8412], ["O", "2i", 0.2654, 0.2145, 0.7493], ["Cl", "2i", 0.0168, 0.4295, 0.3317], ["Cl", "2i", 0.0952, 0.0395, 0.3561], ["Cl", "2i", 0.2095, 0.4136, 0.0992], ["Cl", "2i", 0.3134, 0.01, 0.1219], ["Cl", "2i", 0.5041, 0.2072, 0.2823]], "relaxed_in": "r²SCAN+rVV10", "starting_structure": "a measured one from the Crystallography Open Database"}, "ground_state": {"method": "r²SCAN+rVV10", "program": "dft", "energy_above_hull_meV_per_atom": 90, "magnetic_order": "none"}, "notes_on_the_results": {"notes": ["Electrons, whose edge lies at the zone-boundary point k = (0.5, 0, −0.5): 42.7 mₑ at 12° from [1−1−1], 63 at 29° from the normal to the ac plane and 250 at 29° from a, with a harmonic mean of 69. Their density-of-states mass, with all bands and valleys, is 15.9 mₑ. At the edge's own wavevector, the next band lies 0.06 eV higher. Among the states within 0.1 eV of the edge, that vertical distance falls to zero."], "on_the_method": {"known_error": "We have no test on crystals of molecules or on bands as narrow as its electrons' and holes', whose masses depend strongly on the functional, and whose real carriers often hop as small polarons."}}, "run_times": {"this_property": ["r²SCAN+rVV10 single point with band energies, 5 runs (64 atoms, 18 k-points): from 21 s (bands at 42 k-points) to 77 s (bands at 320 k-points) on 16 vCPUs (AMD EPYC), summing to 4.5 min.", "BoltzTraP2, band interpolation and Boltzmann transport (64 atoms, 10 bands, 441 irreducible k-points): 5 s on 4 vCPUs (AMD EPYC).", "Together these used 72 vCPU-minutes."]}}